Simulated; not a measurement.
{"formula": "SrTiN2", "space_group": "P4/nmm", "property": "elastic stiffness", "method": {"name": "r²SCAN, from the stresses under strains of about 1% with the atoms relaxed, at 0 K", "program": "dft", "known_error": "In our tests of r²SCAN on semiconductors and insulators without moments, the bulk modulus was typically 6% from the measured one (167 crystals), and the shear modulus 4%, mostly too high (57)."}, "notes": ["The constants are the independent ones, in Voigt's notation, with x along a and y in the plane of a and b.", "The first three moduli are a polycrystal's, as Hill's means of Reuss's and Voigt's bounds, and they give the sound speeds and the Debye temperature. The hydrostatic bulk modulus is a single crystal's, in the limit of zero pressure. The minimum conductivity is Cahill's estimate of what vibrations alone would carry in the same solid fully disordered, at high temperature, and isn't the crystal's.", "An elastically stable crystal can still have unstable vibrations.", "The remaining notes are on the crystal's structure and ground state.", "The gap in r²SCAN is typically 20 to 30% too narrow, by our tests."], "caution": "Some of these results are doubtful; see the notes after them.", "values": {"bulk_modulus_GPa": 131, "shear_modulus_GPa": 56.3, "young_modulus_GPa": 148, "poisson_ratio": 0.31, "elastically_stable": true, "elastic_constants_GPa": {"C11": 196, "C12": 162, "C13": 71.8, "C33": 194, "C44": 58.0, "C66": 135}, "density_g_per_cm3": 4.68, "hydrostatic_bulk_modulus_GPa": 129, "bulk_modulus_bounds_GPa": [129, 133], "shear_modulus_bounds_GPa": [43.8, 68.8], "universal_anisotropy_index": 2.9, "bulk_over_shear_modulus": 2.33, "young_moduli_along_x_y_z_GPa": [61.2, 61.2, 165], "linear_compressibilities_along_x_y_z_per_TPa": [2.06, 2.06, 3.63], "longitudinal_sound_speed_km_per_s": 6.63, "transverse_sound_speed_km_per_s": 3.47, "mean_sound_speed_km_per_s": 3.88, "debye_temperature_K": 474, "minimum_lattice_thermal_conductivity_W_per_m_K": 1.3}, "structure": {"origin_choice": 2, "cell": {"a": 3.879, "c": 7.706}, "sites": [["Sr", "2c", 0.25, 0.25, 0.3382], ["Ti", "2c", 0.25, 0.25, 0.9132], ["N", "2a", 0.75, 0.25, 0], ["N", "2c", 0.25, 0.25, 0.6765]], "relaxed_in": "r²SCAN", "starting_structure": "a calculated one from the Materials Project"}, "ground_state": {"method": "r²SCAN", "program": "dft", "energy_above_hull_meV_per_atom": 0, "magnetic_order": "none"}, "notes_on_the_results": {"notes": ["The crystal is so anisotropic that its polycrystal's shear modulus, and what follows from that, is only a rough guide."]}, "run_times": {"this_property": ["r²SCAN relaxation in a fixed cell for the elastic constants, 5 runs (8 atoms, 192 k-points): from 16 s (3 steps) to 60 s (5 steps) on 4 vCPUs, summing to 2.4 min."]}}